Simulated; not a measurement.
{"material": "amorphous SiO₂/largely crystalline HfO₂ with an oxide layer of 75% Ca and 25% Sr", "family": "dipole layers between amorphous silica and largely crystalline hafnia", "design": {"dopant": "Sr", "codopant": "Ca", "share": 75}, "added_cations_1e14_per_cm2": {"Ca": 5.44, "Sr": 1.81}, "method": "Learned potentials made this structure. NEP89 quenched the two films, and PET-MAD relaxed them, and then, with every mass set to 25 u, melted the middle of the stack at 5000 K, held it at 3200 K for 4.5 ps, cooled it to 1400 K in 9 ps and then to 100 K, and relaxed it. r²SCAN at 500 eV (PAW, Γ point, dipole correction) then relaxed it for up to 12 steps, towards 0.12 eV/Å. Atoms tagged 0 stayed where the potentials put them, and those tagged 2 moved as one body. The undoped stacks' and crystalline oxides' values were calculated beforehand in the DFT code, with the same PAW files. A threshold shift is the vacuum step of a blank, which is the same stack with a layer of HfO₂, less this stack's.", "check_against_measurements": "This method missed its check: for six elements, differences between mean shifts were 0.32 V off, where 0.25 was allowed and predicting no change gives 0.44. That supports a large change's direction, and not its size. The other quantities are unchecked. No measured shift was compared for Ca. Measured with Sr alone, in other stacks: the most negative of five caps of unknown dose (Kirsch et al., Applied Physics Letters, 2008), whose shifts were 0.25 to 0.6 V in size (Sivasubramani et al., VLSI Symposium 2007).", "limits": "There is no silicon channel, gate metal or fixed charge, and the layer was put at the interface by hand. The potentials have no explicit long-range electrostatics. PET-MAD's energies favour large dipoles more than r²SCAN's do, so it probably exaggerates differences between layers. The slab's free faces can set its gap. The melt's height is fixed by an assumed volume for each oxide, which the added thickness mostly repeats.", "note": "This is one small glass. Its step scatters from glass to glass by 0.6 to 1.2 V, depending on the layer, so only the mean of many is a prediction. A state's shares are as the DFT code divides it among the atoms, and another division would give other shares.", "zero_of_the_shifts": "The blank only adds HfO₂ to HfO₂, which should shift nothing, yet its vacuum step lies 0.26 ± 0.05 V from that of the stack with no layer, for an unknown cause. So the zero of these shifts is unsure by about that much, and those from the blank were mostly more negative than the measured ones.", "threshold_shift_of_all_cells_V": {"mean": -0.994, "standard_error": 0.088, "cells": 128, "mean_from_the_stack_with_no_layer": -0.729}, "r2SCAN": {"vacuum_step_hafnia_less_silica_eV": -1.256, "slab_gap_eV": 3.605, "highest_filled_state_shares": {"Si": 0.0, "O": 0.94, "Hf": 0.05, "Ca": 0.0, "Sr": 0.0}, "lowest_empty_state_shares": {"Si": 0.0, "O": 0.4, "Hf": 0.6, "Ca": 0.0, "Sr": 0.0}, "threshold_shift_V": 0.095, "largest_force_left_eV_per_angstrom": 0.325, "dopants": {"Ca": {"effective_coordination_number": 5.1, "oxygen_bond_angstrom": 2.329, "share_of_its_oxygens_on_Si": 0.62, "share_of_its_oxygens_on_Hf": 0.43}, "Sr": {"effective_coordination_number": 6.56, "oxygen_bond_angstrom": 2.574, "share_of_its_oxygens_on_Si": 0.57, "share_of_its_oxygens_on_Hf": 0.64}}, "Si_O_Si_bridges": 40, "oxygens_on_one_Si": 16, "O_O_bonds": 0}, "structure_from_the_learned_potentials": {"cell_angstrom": [10.5, 10.5, 29.0], "elements": "Si Si O O Si O Si O Si Si O O O O O O Si O O Si O O Si O O O O O Si O O O O Si O O Si Si O O Si O Si Si O O Si Si O O O O O O Si O O O O O O O Si O O Si O Si Si O O Si O O O O O O Hf O Hf O O O Hf O O O O O O O Hf O O Hf O O O Hf O Hf Hf Hf Hf O Hf O Hf Hf O Hf O O O O O Hf O O Hf Hf O O Hf Hf O O O O O O O O O Hf Hf O O O Hf O Hf Hf O Ca O Ca O O O Sr Sr Ca O O Ca Ca Ca O", "tags": "0101000011100001110111100100111111100110000111000101011000111001111011102221111221112111112212221111212212212112212121122121211112111222112111121111111111111111", "positions_angstrom": [[4.026, 0.804, 6.153], [7.973, 6.096, 14.332], [7.85, 9.579, 5.307], [7.792, 6.498, 10.116], [6.425, 9.243, 6.064], [7.815, 1.216, 8.521], [9.622, 6.257, 5.982], [5.628, 2.714, 8.8], [4.425, 8.485, 11.388], [2.756, 2.586, 10.786], [1.383, 5.873, 11.658], [0.784, 2.546, 5.462], [5.471, 4.987, 5.513], [0.204, 5.222, 5.282], [9.85, 6.064, 7.601], [5.667, 5.172, 9.694], [7.217, 2.584, 9.267], [1.27, 10.135, 9.554], [6.724, 6.075, 7.574], [7.11, 5.477, 9.028], [10.409, 4.618, 9.871], [3.644, 3.853, 10.286], [0.458, 4.485, 11.424], [9.876, 7.841, 5.635], [8.093, 5.905, 5.472], [5.604, 2.708, 15.498], [2.8, 4.302, 5.401], [1.184, 4.244, 7.475], [7.248, 7.129, 11.546], [9.445, 6.767, 14.518], [1.626, 6.317, 9.007], [2.384, 1.905, 9.358], [3.9, 8.57, 17.117], [4.708, 4.028, 9.096], [7.867, 4.03, 8.78], [3.598, 0.368, 7.686], [8.024, 10.09, 8.43], [1.648, 7.004, 10.469], [5.672, 7.425, 11.419], [4.524, 2.376, 5.997], [1.084, 0.961, 5.765], [5.212, 10.276, 5.68], [9.383, 9.387, 5.877], [8.923, 0.418, 15.284], [9.931, 4.289, 12.605], [3.488, 1.639, 11.83], [1.238, 4.073, 5.863], [2.177, 0.593, 8.475], [4.113, 4.438, 7.654], [7.427, 0.17, 15.96], [6.049, 7.687, 5.666], [3.055, 7.658, 10.875], [2.629, 0.649, 5.284], [4.786, 9.757, 10.54], [8.696, 9.856, 12.56], [6.734, 9.429, 7.667], [9.28, 9.691, 7.482], [1.032, 0.646, 7.353], [7.244, 2.483, 10.853], [1.435, 3.19, 11.488], [0.362, 7.991, 10.546], [10.432, 10.447, 5.184], [4.257, 4.004, 6.096], [7.618, 0.517, 12.62], [7.418, 6.077, 12.773], [10.422, 9.535, 10.292], [8.83, 9.635, 9.785], [0.467, 5.274, 8.495], [4.281, 1.817, 15.658], [10.148, 10.186, 11.786], [4.167, 0.484, 14.782], [6.55, 6.152, 5.98], [5.439, 9.824, 23.004], [7.905, 8.405, 21.662], [2.889, 9.948, 23.118], [9.377, 9.819, 19.3], [9.171, 1.939, 14.881], [0.131, 1.194, 21.074], [2.653, 10.058, 17.772], [10.412, 9.976, 23.161], [9.741, 1.401, 22.808], [4.004, 10.055, 19.23], [0.183, 8.254, 21.116], [4.035, 6.631, 18.803], [9.508, 4.739, 22.675], [1.342, 8.45, 17.309], [8.773, 1.518, 18.102], [1.286, 4.674, 17.358], [9.082, 4.823, 17.498], [0.183, 4.818, 21.054], [3.0, 6.606, 23.045], [7.929, 4.553, 21.491], [5.064, 1.483, 19.17], [0.504, 3.064, 22.954], [8.374, 6.431, 23.136], [6.66, 10.01, 21.435], [9.189, 8.031, 17.281], [4.15, 1.241, 17.278], [5.342, 4.939, 21.029], [2.837, 6.597, 16.914], [5.468, 1.349, 21.199], [5.11, 8.285, 18.88], [4.144, 8.288, 22.556], [1.834, 3.06, 21.429], [8.041, 9.965, 17.795], [2.657, 8.315, 21.142], [1.545, 10.011, 21.511], [9.231, 6.587, 19.352], [4.196, 1.101, 22.809], [10.487, 1.126, 18.932], [6.411, 5.123, 17.377], [9.566, 8.08, 22.713], [0.314, 6.491, 23.017], [5.379, 8.381, 20.922], [2.734, 4.853, 21.201], [1.485, 1.26, 17.545], [5.721, 1.792, 23.816], [5.147, 4.808, 18.913], [6.607, 10.388, 19.337], [8.591, 3.011, 23.517], [6.87, 6.38, 21.618], [2.501, 3.12, 17.622], [7.98, 0.921, 22.087], [3.919, 6.642, 15.28], [4.263, 4.988, 22.71], [7.809, 6.503, 17.798], [6.671, 8.382, 17.619], [1.359, 9.952, 19.408], [3.675, 3.025, 19.334], [3.42, 3.065, 22.879], [1.375, 9.003, 14.274], [3.835, 4.696, 17.271], [0.869, 3.021, 19.362], [5.492, 6.817, 22.992], [2.674, 1.197, 21.287], [1.627, 6.515, 21.447], [0.005, 4.948, 18.927], [6.237, 2.961, 18.771], [5.952, 4.344, 23.496], [9.892, 10.241, 16.423], [0.052, 8.266, 15.476], [6.591, 6.538, 19.499], [0.024, 8.171, 18.92], [6.781, 2.858, 22.577], [6.968, 6.85, 15.351], [8.217, 2.866, 12.931], [2.906, 2.735, 15.633], [2.574, 0.113, 13.28], [8.085, 8.436, 12.042], [9.152, 9.684, 14.157], [7.933, 4.507, 14.727], [5.475, 8.835, 15.134], [10.457, 4.468, 15.148], [5.649, 0.971, 11.529], [4.034, 8.8, 12.948], [1.292, 6.592, 15.549], [5.389, 4.972, 15.42], [2.494, 7.182, 13.608], [7.588, 3.051, 16.762], [1.29, 6.533, 19.307]]}, "structure_after_r2SCAN": {"cell_angstrom": [10.5, 10.5, 29.0], "elements": "Si Si O O Si O Si O Si Si O O O O O O Si O O Si O O Si O O O O O Si O O O O Si O O Si Si O O Si O Si Si O O Si Si O O O O O O Si O O O O O O O Si O O Si O Si Si O O Si O O O O O O Hf O Hf O O O Hf O O O O O O O Hf O O Hf O O O Hf O Hf Hf Hf Hf O Hf O Hf Hf O Hf O O O O O Hf O O Hf Hf O O Hf Hf O O O O O O O O O Hf Hf O O O Hf O Hf Hf O Ca O Ca O O O Sr Sr Ca O O Ca Ca Ca O", "tags": "0101000011100001110111100100111111100110000111000101011000111001111011102221111221112111112212221111212212212112212121122121211112111222112111121111111111111111", "positions_angstrom": [[4.026, 0.804, 6.153], [7.947, 5.892, 14.117], [7.85, 9.579, 5.307], [7.905, 6.406, 10.054], [6.425, 9.243, 6.064], [7.815, 1.216, 8.521], [9.622, 6.257, 5.982], [5.628, 2.714, 8.8], [4.432, 8.364, 11.352], [2.766, 2.607, 10.785], [1.324, 5.819, 11.592], [0.784, 2.546, 5.462], [5.471, 4.987, 5.513], [0.204, 5.222, 5.282], [9.85, 6.064, 7.601], [5.695, 5.155, 9.698], [7.178, 2.532, 9.3], [1.295, 10.101, 9.524], [6.724, 6.075, 7.574], [7.136, 5.423, 9.0], [10.376, 4.579, 9.815], [3.619, 3.891, 10.264], [0.409, 4.433, 11.35], [9.876, 7.841, 5.635], [8.093, 5.905, 5.472], [5.708, 2.365, 15.208], [2.8, 4.302, 5.401], [1.184, 4.244, 7.475], [7.304, 7.112, 11.401], [9.422, 6.548, 14.248], [1.641, 6.294, 8.964], [2.39, 1.889, 9.376], [3.875, 8.134, 16.841], [4.714, 4.027, 9.093], [7.864, 3.961, 8.81], [3.598, 0.368, 7.686], [8.024, 10.09, 8.43], [1.644, 6.955, 10.425], [5.844, 7.64, 10.996], [4.524, 2.376, 5.997], [1.084, 0.961, 5.765], [5.212, 10.276, 5.68], [9.383, 9.387, 5.877], [9.04, 0.198, 15.22], [9.83, 4.2, 12.466], [3.495, 1.743, 11.887], [1.238, 4.073, 5.863], [2.177, 0.593, 8.475], [4.113, 4.438, 7.654], [7.516, -0.107, 15.782], [6.049, 7.687, 5.666], [3.093, 7.514, 10.814], [2.629, 0.649, 5.284], [4.382, 9.86, 10.844], [8.803, 9.712, 12.513], [6.734, 9.429, 7.667], [9.28, 9.691, 7.482], [1.032, 0.646, 7.353], [7.148, 2.364, 10.884], [1.407, 3.174, 11.449], [0.386, 7.965, 10.495], [10.432, 10.447, 5.184], [4.257, 4.004, 6.096], [7.693, 0.332, 12.616], [7.187, 6.11, 12.671], [10.447, 9.506, 10.238], [8.843, 9.618, 9.774], [0.467, 5.274, 8.495], [4.423, 1.41, 15.327], [10.222, 10.139, 11.744], [4.46, 0.239, 14.223], [6.55, 6.152, 5.98], [5.362, 9.413, 22.695], [7.827, 7.994, 21.352], [2.812, 9.537, 22.808], [9.328, 9.433, 19.071], [9.266, 1.727, 14.819], [0.068, 0.814, 20.76], [2.635, 9.63, 17.488], [10.335, 9.565, 22.851], [9.663, 0.99, 22.498], [3.954, 9.641, 18.958], [0.109, 7.829, 20.815], [3.983, 6.19, 18.518], [9.43, 4.328, 22.365], [1.326, 8.036, 17.049], [8.709, 1.192, 17.954], [1.308, 4.324, 17.045], [9.094, 4.486, 17.138], [0.099, 4.41, 20.731], [2.923, 6.194, 22.736], [7.852, 4.142, 21.181], [5.037, 1.054, 18.838], [0.427, 2.653, 22.645], [8.296, 6.02, 22.826], [6.583, 9.598, 21.125], [9.167, 7.735, 16.971], [4.33, 0.66, 16.87], [5.278, 4.515, 20.722], [2.837, 6.157, 16.649], [5.391, 0.938, 20.889], [5.049, 7.851, 18.603], [4.066, 7.876, 22.246], [1.756, 2.649, 21.119], [7.993, 9.608, 17.602], [2.579, 7.904, 20.832], [1.468, 9.6, 21.202], [9.183, 6.206, 19.018], [4.118, 0.69, 22.499], [10.474, 0.724, 18.579], [6.424, 4.697, 17.1], [9.489, 7.669, 22.403], [0.236, 6.08, 22.707], [5.308, 7.959, 20.626], [2.657, 4.442, 20.892], [1.598, 0.871, 17.274], [5.644, 1.38, 23.507], [5.14, 4.378, 18.607], [6.547, 10.009, 19.072], [8.514, 2.6, 23.207], [6.792, 5.968, 21.309], [2.499, 2.747, 17.284], [7.902, 0.51, 21.777], [3.95, 6.207, 15.056], [4.186, 4.577, 22.4], [7.762, 6.151, 17.452], [6.635, 8.038, 17.392], [1.306, 9.542, 19.1], [3.649, 2.582, 18.974], [3.343, 2.654, 22.57], [1.498, 8.749, 14.123], [3.86, 4.274, 16.955], [0.838, 2.635, 19.012], [5.415, 6.406, 22.683], [2.596, 0.786, 20.978], [1.55, 6.104, 21.138], [-0.025, 4.563, 18.607], [6.214, 2.544, 18.503], [5.875, 3.933, 23.187], [9.983, 10.045, 16.398], [0.118, 7.956, 15.238], [6.53, 6.142, 19.185], [-0.032, 7.789, 18.63], [6.704, 2.447, 22.267], [7.049, 6.537, 15.302], [8.282, 2.624, 12.819], [3.012, 2.257, 15.362], [2.7, -0.208, 12.913], [8.257, 8.288, 11.976], [9.316, 9.492, 14.082], [7.864, 4.285, 14.398], [5.521, 8.495, 14.983], [10.407, 4.221, 14.915], [5.591, 0.897, 11.87], [4.191, 8.309, 12.948], [1.294, 6.254, 15.244], [5.452, 4.594, 15.101], [2.574, 6.839, 13.43], [7.594, 2.691, 16.567], [1.235, 6.136, 19.005]]}, "run_times": ["melt and quench of 2 cells with the learned potential PET-MAD, 64 runs (160 atoms): 1,913 to 5,039 s each on 4 vCPUs (AMD EPYC, Intel Xeon).", "r²SCAN relaxation, 128 runs (160 atoms): 140 to 830 s each on 16 vCPUs (AMD EPYC, Intel Xeon).", "HSE06 single point, 4 runs (160 atoms): 437 to 638 s each on 16 vCPUs (AMD EPYC)."]}